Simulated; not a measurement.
{"formula": "CuSb", "space_group": "Cmcm", "property": "relaxed structure and formation energy", "method": {"name": "r²SCAN", "program": "dft", "known_error": "On compounds other than oxides and halides in our tests, it missed measured formation enthalpies by 0.06 eV per atom and volumes by 1.6% on average. Its competing phases and elements may have used any of our builds. Put on one zero, their energies agreed within 0.13 meV per atom in nine of ten, but about one magnetic run in fifty ended in another state."}, "notes": ["A learned potential took the relaxation's first steps, and DFT finished it. No distortion of lower symmetry was looked for, except any that an order of spins or orbitals brings, so the crystal may be unstable against one.", "The values with spin–orbit coupling rest on a further run, with no atom moved. All the others leave it out.", "The hull is built from a list of measured and predicted phases of these elements, in the same method. Most of those were relaxed by a learned potential and then loosely by DFT, which in a few left the potential's cell as it was.", "In our tests the cohesive energies of 22 transition metals missed by 0.4 eV per atom on average, and a compound carries its elements' errors in proportion.", "The states at the Fermi level are averaged over about 0.1 eV.", "The formation energy is relative to fcc Cu and rhombohedral Sb."], "structure": {"cell": {"a": 4.747, "b": 7.894, "c": 4.481}, "sites": [["Cu", "4c", 0, 0.0756, 0.25], ["Sb", "4c", 0, 0.7408, 0.25]], "relaxed_in": "r²SCAN", "before_relaxation": {"source": "a calculated one from the Alexandria database", "space_group": "Cmcm", "cell": {"a": 4.795, "b": 7.96, "c": 4.508}, "sites": [["Cu", "4c", 0, 0.0749, 0.25], ["Sb", "4c", 0, 0.7386, 0.25]]}}, "values": {"formation_energy_eV_per_atom": 0.072, "energy_above_hull_meV_per_atom": 72, "cohesive_energy_eV_per_atom": 3.15, "band_gap_eV": 0.0, "states_at_fermi_level_per_eV_per_atom": 0.32, "unenhanced_sommerfeld_coefficient_mJ_per_K2_per_mol_of_atoms": 0.76, "density_g_per_cm3": 7.33, "volume_Å3_per_atom": 20.99, "magnetic_order": "none", "formation_energy_with_spin_orbit_eV_per_atom": 0.074, "band_gap_with_spin_orbit_eV": 0.0, "states_at_fermi_level_with_spin_orbit_per_eV_per_atom": 0.31, "dimensions_of_bonding": 3, "is_polar": false, "nearest_neighbours_Å": {"Cu–Cu": 2.54, "Cu–Sb": 2.64}, "neighbours": {"Cu": "2 Cu at 2.54 Å and 5 Sb (1 at 2.64, 2 at 2.67 and 2 at 2.71 Å)", "Sb": "5 Cu (1 at 2.64, 2 at 2.67 and 2 at 2.71 Å)"}, "shortest_distances_of_other_pairs_Å": {"Sb–Sb": 3.27}, "lowest_mixture_of_other_formulas": [{"formula": "Cu", "share_of_atoms": 0.5}, {"formula": "Sb", "share_of_atoms": 0.5}], "energy_above_that_mixture_meV_per_atom": 72}, "notes_on_the_results": {"notes": ["Another structure of this formula, one from Alexandria in space group P6_3/mmc, lies 33 meV per atom below the crystal. That structure has a formation energy of 0.040 eV per atom and 19.2 Å³ per atom, and is listed with 4 atoms in its primitive cell. On its own mesh of k-points, that structure's gap is zero in r²SCAN.", "No lower state came from starting with parallel spins."]}, "run_times": {"relaxation_and_ground_state": ["The learned potential PET-MAD, first guess at the structure, which DFT may not use (4 atoms): 12 s on 4 vCPUs (Intel Xeon).", "r²SCAN single point, 4 runs (4 atoms): from 7 s (5×5×5 k-mesh, spin-polarised) to 11 s (448 k-points, spin-polarised, light settings) on 4 vCPUs, summing to 36 s.", "r²SCAN relaxation (4 atoms, 448 k-points, 6 steps): 15 s on 4 vCPUs (Intel Xeon).", "r²SCAN relaxation (4 atoms, 2,640 k-points, 7 steps): 21 s on 16 vCPUs (AMD EPYC).", "r²SCAN single point with band energies (4 atoms, 576 k-points, bands at 384 k-points): 17 s on 4 vCPUs (AMD EPYC).", "r²SCAN single point with density of states (4 atoms, 13×13×13 k-mesh): 12 s on 16 vCPUs (AMD EPYC).", "r²SCAN+SOC single point with density of states (4 atoms, 13×13×13 k-mesh): 33 s on 16 vCPUs (AMD EPYC).", "Together these used 23 vCPU-minutes."]}}